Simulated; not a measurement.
{"formula": "CuBSe2", "space_group": "Pna2_1", "property": "Bader charges", "method": {"name": "r²SCAN, with Bader's analysis of the density", "program": "our DFT code", "known_error": "In our tests on over 100 crystals, our DFT code's and VASP's mean charges of an element differed by 0.01 e in the median, and by about 0.3 e at most, in perchlorates, where our DFT code's match a calculation with all the electrons."}, "notes": ["A Bader charge is not an oxidation state: in a salt it's usually smaller, and in an alloy it also counts how the atoms share the space.", "Our own script averages the atoms' charges, and gives any maximum of the density on a bond between two like atoms of a non-metal or metalloid to those atoms.", "The remaining notes are on the crystal's structure and ground state.", "r²SCAN puts Cu's and Ag's filled d levels too high, so such a compound's gap is typically 0.6 to 1.1 eV too narrow, and can close."], "structure": {"cell": {"a": 6.137, "b": 7.381, "c": 5.986}, "sites": [["Cu", "4a", 0.0876, 0.1257, 0], ["B", "4a", 0.0647, 0.6266, 0.0084], ["Se", "4a", 0.0577, 0.6044, 0.6558], ["Se", "4a", 0.1072, 0.144, 0.607]], "relaxed_in": "r²SCAN", "starting_structure": "a calculated one from the Alexandria database"}, "values": {"mean_charges_e": {"Cu": 0.41, "B": 0.78, "Se": -0.59}, "mean_basin_volumes_Å3": {"Cu": 14.1, "B": 7.2, "Se": 23.3}}, "ground_state": {"method": "r²SCAN", "program": "our DFT code", "energy_above_hull_meV_per_atom": 44, "magnetic_order": "none"}, "run_times": {"this_property": ["Our DFT code, r²SCAN single point with Bader charges (16 atoms, 150 k-points): 40 s on 4 vCPUs (AMD EPYC)."]}}